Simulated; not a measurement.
{"formula": "BiSe2", "space_group": "C2/m", "property": "point defect", "of": {"defect": "Sb on Se's site", "site": ["Se", "4i", 0.4181, 0, 0.0426]}, "method": {"name": "HSE06 supercell at one k-point, with the atoms held where r²SCAN+rVV10 left them after a search in PBEsol, and corrected for its size", "program": "VASP 6.6.1, with our DFT code for the band gap and the permittivities, and pydefect 0.10.1 for the correction"}, "notes": ["Charges from +1 to −1 were calculated, in a supercell of 48 atoms whose images lie 10.9 Å apart. There, at one mean-value k-point, away from Γ, VASP relaxed ten defect structures with PBEsol, and then, with r²SCAN+rVV10, the best at each charge that the defect held. A relaxation stops, often at its first step in the second functional, once it is predicted to gain under 4 meV more in the first or 8 meV in the second, and that gain is counted. One that runs out of steps may have up to 50 meV left. The size correction (after Kumagai and Oba) uses a static permittivity of 16 to 101 by axis, from our DFT code's perturbation theory with r²SCAN. That functional gives this crystal a direct gap of only 0.54 eV, so the permittivity is a rough one, from a coarse k-mesh that avoids the points of high symmetry. Of two sites it is on the one that is lowest at a charge of −1, by 0.68 eV in PBEsol. Its other charges were started only there, and on another site its levels may differ.", "Only the nearest neighbours are listed, so longer bonds may be left out.", "The remaining notes are on the crystal's structure and ground state.", "A crystal with this formula and space group has been made, but this one began from another, predicted structure, and needn't have the same arrangement of atoms.", "The ground state's two gaps alone don't show whether spin–orbit coupling has inverted the bands.", "Without spin–orbit coupling, the gap in r²SCAN+rVV10 of a compound of Pb, Bi or Po can be far wider than the real one, as it is in PbTe and Bi₂Te₃.", "With spin–orbit coupling a gap in r²SCAN+rVV10 is usually too narrow, unless the bands are inverted, so it needn't be nearer the real one than the gap without."], "caution": "Some of these results are doubtful; see the notes after them.", "structure": {"cell": {"a": 10.944, "b": 4.174, "c": 9.276, "beta": 127.7}, "sites": [["Bi", "4i", 0.0419, 0, 0.3251], ["Se", "4i", 0.3126, 0, 0.3795], ["Se", "4i", 0.4181, 0, 0.0426]], "relaxed_in": "r²SCAN+rVV10", "starting_structure": "a calculated one from the Alexandria database"}, "values": {"host_band_gap_eV": 0.79}, "ground_state": {"method": "r²SCAN+rVV10", "program": "our DFT code", "energy_above_hull_meV_per_atom": 41, "magnetic_order": "none"}, "notes_on_the_results": {"notes": ["VASP then ran HSE06 on two of the defect's structures and on the perfect cell, with the atoms held. Those are the states that were stable in r²SCAN or might become so, and the hybrid hasn't tested any other charge. The valence-band top is the perfect cell's highest level, moved by r²SCAN's step from its k-point to the true top, and the gap of 0.8 eV is HSE06's by our DFT code. These values leave out spin–orbit coupling, which narrows the ground state's gap by 0.36 eV.", "As the Fermi level rises through the gap, the defect's charge seems to go from +1 to −1. (+1/−1) isn't settled: at a charge of 0, not every starting structure settled in the search for a distortion that traps its electron. Whatever that state's energy, the charges +1 and −1 cross 0.68 eV above the valence-band top and 0.11 eV below the conduction-band bottom, so the donor level is at least that deep. The charge of −1 may not be stable at all, since the state at a charge of 0 may lie lower.", "Counting from the valence-band top, the study from r²SCAN+rVV10's energies, in the same gap, has (+1/−1) unsettled at 0.60 eV.", "At a charge of −1, it has 1 Se at 2.60 Å and 2 Bi at 2.98 Å, where Se had 1 Se at 2.36 Å and 2 Bi at 2.95 Å, and lies 0.3 Å off the site. At a charge of +1, it has 2 Se at 2.56 to 2.68 Å and 1 Bi at 3.08 Å, where Se had 1 Se at 2.36 Å and 1 Bi at 2.95 Å, and lies 0.6 Å off the site.", "Not every starting structure settled in the search for a distortion that traps an electron at a charge of +1, so a lower state at a charge of 0 may have been missed.", "The remaining notes are on the crystal's structure and ground state.", "Another structure of this formula, one from the Materials Project in space group C2/m too but with its atoms arranged differently, lies 26 meV per atom below the crystal."], "on_the_method": {"known_error": "Only two deep acceptors' levels were checked, which were 0.06 and 0.13 eV deeper than measured."}}, "run_times": {"this_property": ["Our DFT code, r²SCAN single point, 2 runs (6 atoms): 7 s (72 k-points) and 15 s (240 k-points) on 4 vCPUs (AMD EPYC).", "Our DFT code, r²SCAN single point with band energies (6 atoms, 160 k-points, bands at 226 k-points): 12 s on 16 vCPUs (AMD EPYC).", "Our DFT code, r²SCAN single point with band energies, 2 runs (6 atoms, 160 k-points): 14 s (bands at 60 k-points) and 18 s (bands at 101 k-points) on 4 vCPUs (AMD EPYC).", "Our DFT code, HSE06 single point with band energies (6 atoms, 108 k-points, bands at 9 k-points): 2.4 min on 16 vCPUs (Intel Xeon).", "Our DFT code, r²SCAN single point with band energies (6 atoms, 135 k-points, bands at 4 k-points): 14 s on 4 vCPUs (Intel Xeon).", "Our DFT code, r²SCAN DFPT permittivity and Born charges with their ground state (6 atoms, 60 k-points): 2.0 min on 16 vCPUs (Intel Xeon).", "Our DFT code, r²SCAN DFPT Γ-point phonons with their ground state (6 atoms, 60 k-points): 3.4 min on 16 vCPUs (Intel Xeon).", "pydefect, finite-size charge corrections, 11 runs: 2 to 4 s each on 4 vCPUs (Intel Xeon), summing to 29 s.", "Its runs, timed or not, include those on the perfect crystal, and the semilocal search for the defect's structures."]}}